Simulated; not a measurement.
{"series": "The resistivity of foreign atoms on the Mo site 2a of Al8Mo3", "what_changes": "the foreign element", "about": "These values are gathered from the members' own records, and the series may have further members that aren't given here. A pair of members is compared in the methods that have both. The methods disagree on it if two put it in opposite orders, each by more than any stated margin, and it's otherwise too close to tell if one is within that margin. Signs are counted likewise. A percentage is null where the mean size is within the margin. Agreement between methods doesn't show that they're right.", "quantities": [{"quantity": "the added resistivity in the dilute limit, in µΩ·cm per at.%, as a mean over directions", "methods_and_checks": ["The cold residual resistivity of a lone relaxed defect, by plane-wave PAW DFT, with no spin–orbit coupling. This method passed its lab check on elemental metals. The main method differed from the measured residual resistivities of 67 solutes and vacancies, in 12 elemental metals, by 30% on average, where our limit for passing is 35%. The 6 vacancies were off by a factor of 1.6 on average (5 too high), and the 12 solutes in cobalt by a factor of 1.6 on average (11 too low). The worst was a magnetic solute, too low by a factor of 4.9 in r²SCAN, but within a quarter in three other functionals. The main method differed from 6 less certain values, among them Ru's only two, by a factor of 2.3 on average. We found no measurement for Rh, Ir or a compound."], "members": [{"member": "C off the middle of the Mo site 2a", "note": "Its final runs have a smearing of 0.03 eV, in place of our usual 0.1, unless this note says otherwise. Defects add very much in this crystal, as they do in semimetals. The value is only the slope at vanishing concentration, with the pure, cold crystal's Fermi level. A whole at.% would shift and blur the bands, and may add far less, as it may at room temperature. In r²SCAN it lies 0.5 eV above two separate defects, C between the sites and a vacancy on the Mo site 2a, so it's probably only metastable against parting into those. Another form lies within 0.04 eV, and may be the real one. In r²SCAN, PBEsol, RPBE and LAK the program warns that the defect's disturbance fills the supercell.", "r²SCAN": 4880.0, "PBEsol": 5310.0, "RPBE": 5410.0, "LAK": 4600.0}, {"member": "N bound to a vacancy on the Mo site 2a", "note": "Defects add very much in this crystal, as they do in semimetals. The value is only the slope at vanishing concentration, with the pure, cold crystal's Fermi level. A whole at.% would shift and blur the bands, and may add far less, as it may at room temperature. In r²SCAN, PBEsol, RPBE and LAK the program warns that the defect's disturbance fills the supercell.", "r²SCAN": 2270.0, "PBEsol": 2400.0, "RPBE": 2430.0, "LAK": 2120.0}, {"member": "O bound to a vacancy on the Mo site 2a", "note": "Defects add very much in this crystal, as they do in semimetals. The value is only the slope at vanishing concentration, with the pure, cold crystal's Fermi level. A whole at.% would shift and blur the bands, and may add far less, as it may at room temperature.", "r²SCAN": 321.0, "PBEsol": 326.0, "RPBE": 323.0, "LAK": 314.0}, {"member": "Cl bound to a vacancy on the Mo site 2a", "note": "Defects add very much in this crystal, as they do in semimetals. The value is only the slope at vanishing concentration, with the pure, cold crystal's Fermi level. A whole at.% would shift and blur the bands, and may add far less, as it may at room temperature. The small cell's value is 35% higher, so the large one's may not have converged. In r²SCAN, PBEsol, RPBE and LAK the program warns that the defect's disturbance fills the supercell. In PBEsol the sum over the host's states may be over 5% off, by the program's own estimate.", "r²SCAN": 4090.0, "PBEsol": 3780.0, "RPBE": 4350.0, "LAK": 4950.0}], "agreement": {"margin": 0.1, "all methods": {"on_each_member's_sign": {"agree": 4, "disagree": 0}, "on_each_pair's_order": {"agree": 5, "disagree": 1}}, "PBEsol against r²SCAN": {"on_each_member's_sign": {"agree": 4, "disagree": 0}, "on_each_pair's_order": {"agree": 6, "disagree": 0}, "mean_difference": 63.8, "mean_absolute_difference_as_percent_of_the_mean_size": 7.6, "mean_absolute_difference_in_changes_between_members_as_percent_of_their_mean_size": 15.1}, "RPBE against r²SCAN": {"on_each_member's_sign": {"agree": 4, "disagree": 0}, "on_each_pair's_order": {"agree": 6, "disagree": 0}, "mean_difference": 238.0, "mean_absolute_difference_as_percent_of_the_mean_size": 8.2, "mean_absolute_difference_in_changes_between_members_as_percent_of_their_mean_size": 10.9}, "LAK against r²SCAN": {"on_each_member's_sign": {"agree": 4, "disagree": 0}, "on_each_pair's_order": {"agree": 5, "disagree": 1}, "mean_difference": 106.0, "mean_absolute_difference_as_percent_of_the_mean_size": 11.2, "mean_absolute_difference_in_changes_between_members_as_percent_of_their_mean_size": 23.0}}}]}